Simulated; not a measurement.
{"formula": "Fe2Ni9Ir", "space_group": "P4/mmm", "property": "orbital make-up of the electronic states", "method": {"name": "r²SCAN, with Löwdin's projections of the states", "program": "our DFT code", "known_error": "In our tests on 61 crystals, our DFT code and VASP agreed within 0.05 eV on a centre and 1 point on a share nine times in ten, but another choice of orbitals often changes a share by 10 to 60% of itself, and typically moves a centre by 0.1 eV, or by 0.3 for an early metal's d and 0.7 for a metal's p."}, "notes": ["Our DFT code projects the states on free atoms' orbitals, made orthogonal by Löwdin's method, and our own script averages over energy, so counts and shares are approximate.", "A shell's centre is the mean energy of the middle 80% of its filled states, over all its element's atoms, and its marks are the means around their 10% and 90% points. Its count includes its share of the bonds, so a formally empty shell has one too.", "Energies are from the Fermi level, and states are counted down to −12 eV. A shell may have gaps between its marks, so its centre is a mean and needn't be a level. Weight in a distant band can pull a mark far out, and the centre too.", "Densities of states are of both spins, and are converged to about 5%, except beside narrow peaks and in dips. Those at the Fermi level are averaged over about 0.1 eV, so beside a steep edge they take in its tail.", "The rest of the states lies in shells that aren't named, such as most elements' outer s, or in no orbital, as between the atoms. Most metals' empty p shells aren't projected on, so their neighbours' counts and shares take in part of that weight.", "These states are calculated without spin–orbit coupling, which would split Ir 5d.", "The remaining notes are on the crystal's structure and ground state.", "r²SCAN puts the magnetic metals Cr, Fe and Co too low in energy beside many of their compounds, so one that has been made can seem unstable, most of all where that element is among its competing phases.", "The magnetic orders were compared without spin–orbit coupling, which is strong on Ir, and can change which is lowest.", "r²SCAN can give a metal moments that are too large, or that the real one lacks, and can choose the wrong order."], "structure": {"cell": {"a": 3.542, "c": 10.651}, "sites": [["Fe", "2g", 0, 0, 0.337], ["Ni", "1c", 0.5, 0.5, 0], ["Ni", "2e", 0, 0.5, 0.5], ["Ni", "2h", 0.5, 0.5, 0.3357], ["Ni", "4i", 0, 0.5, 0.1725], ["Ir", "1a", 0, 0, 0]], "relaxed_in": "r²SCAN", "starting_structure": "a calculated one from the Alexandria database"}, "values": {"filled_shells": {"Fe 3d": {"electrons_per_atom": 6.6, "centre_eV": -3.78, "lower_mark_eV": -5.5, "upper_mark_eV": -1.5}, "Ni 3d": {"electrons_per_atom": 8.8, "centre_eV": -2.5, "lower_mark_eV": -4.5, "upper_mark_eV": -1.0}, "Ir 5d": {"electrons_per_atom": 8.1, "centre_eV": -3.56, "lower_mark_eV": -5.8, "upper_mark_eV": -0.7}}, "states_at_the_fermi_level_per_eV_per_atom": 0.87, "mean_states_per_eV_per_atom_in_ranges_from_the_fermi_level": {"−1.5 to 0 eV": 1.21, "−0.3 to 0 eV": 0.74, "0 to 0.3 eV": 0.99, "0 to 1.5 eV": 0.91}, "shares_at_the_fermi_level_percent": {"Ni 3d": 71, "Ir 5d": 12, "Fe 3d": 7, "the rest": 10}, "states_at_the_fermi_level_per_eV_per_atom_of_its_element": {"Fe 3d": 0.39, "Ni 3d": 0.82, "Ir 5d": 1.23}}, "ground_state": {"method": "r²SCAN", "program": "our DFT code", "energy_above_hull_meV_per_atom": 26, "magnetic_order": "ferromagnetic"}, "notes_on_the_results": {"notes": ["Within 1.5 eV of the Fermi level the density of states, per eV and atom and averaged over about 0.1 eV, is highest (2.74) at the lower end of that range. Within 1.5 eV of the Fermi level it is lowest (0.44) at the upper end of that range."]}, "run_times": {"this_property": ["Our DFT code, r²SCAN single point with density of states (12 atoms, 400 k-points, 2,527-point k-mesh for the density of states, spin-polarised): 2.5 min on 16 vCPUs (Intel Xeon)."]}}